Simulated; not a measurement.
{"formula": "Hf4TiN5", "space_group": "I4/m", "property": "electric field gradients and quadrupole couplings", "method": {"name": "r²SCAN", "program": "dft", "known_error": "In our tests on 74 crystals, none a known magnet or with a U, 83 quadrupole couplings lay typically 10% from the measured ones, but small ones can be far off, and in four salts with nearly degenerate d orbitals Fe's Mössbauer splittings were mostly 1.6 to 3 times too large."}, "notes": ["The gradients are for atoms at rest. Vzz is the tensor's principal value of largest size. A coupling is the size of eQVzz/h, for the isotope's tabulated quadrupole moment Q (Stone, IAEA, INDC(NDS)-0833, 2021). A site's number counts its element's sites in the structure's order.", "Spin–orbit coupling is left out, which can move the gradients at and beside Hf. In our tests it moved some heavy elements' by next to nothing, and Bi's in Bi₂Se₃ by over half.", "The gradients are those of the magnetic state, whose order, uneven filling of the orbitals or slight distortion can give a site a gradient or an asymmetry that the structure's symmetry forbids. Where it makes a site's atoms differ, the largest is given. An NQR line leaves out the hyperfine field of that order, which would split it."], "caution": "Some of these results are doubtful; see the notes after them.", "structure": {"cell": {"a": 7.09, "c": 4.479}, "sites": [["Hf", "8h", 0.2015, 0.3961, 0], ["Ti", "2a", 0, 0, 0], ["N", "2b", 0, 0, 0.5], ["N", "8h", 0.0994, 0.6994, 0]], "relaxed_in": "r²SCAN", "starting_structure": "a calculated one from the Alexandria database"}, "values": {"sites": {"Hf": {"Vzz_1e21_V_per_m2": -0.8, "asymmetry": 0.56, "isotope": "177Hf", "quadrupole_coupling_size_MHz": 65.5, "highest_NQR_line_MHz": 13.6}, "Ti": {"Vzz_1e21_V_per_m2": 1.31, "asymmetry": 0.0, "isotope": "49Ti", "quadrupole_coupling_size_MHz": 7.8, "highest_NQR_line_MHz": 1.67}, "N1": {"Vzz_1e21_V_per_m2": 1.17, "asymmetry": 0.0, "Vzz_axis": "along c (towards a neighbouring Ti)", "isotope": "14N", "quadrupole_coupling_size_MHz": 0.578, "highest_NQR_line_MHz": 0.433}, "N2": {"Vzz_1e21_V_per_m2": 0.84, "asymmetry": 0.28, "Vzz_axis": "at right angles to c (along its bonds to Hf and Ti)", "isotope": "14N", "quadrupole_coupling_size_MHz": 0.416, "highest_NQR_line_MHz": 0.341}}}, "ground_state": {"method": "r²SCAN", "program": "dft", "energy_above_hull_meV_per_atom": 37, "magnetic_order": "ferromagnetic"}, "notes_on_the_results": {"notes": ["By Löwdin's projections, N1's p orbital along the axis of Vzz holds 1.41 electrons, and the two across it 1.44 each on average; N2's p orbital along the axis of Vzz holds 1.41 electrons, and the two across it 1.43 each on average. These counts move charge from anions to cations, so they compare only between sites with like neighbours, and to about 0.03 electron. In our tests an imbalance of under 0.2 electron followed the gradient poorly.", "At Hf and Ti, a coarser mesh of k-points may change the gradient by up to a quarter, or by 0.04 × 10²¹ V/m² where it is small.", "The remaining notes are on the crystal's structure and ground state.", "DFT often gives a metal weak moments that the real one lacks, so this one's may not be real."]}, "run_times": {"this_property": ["r²SCAN single point with electric field gradients, 2 runs (10 atoms, spin-polarised): 45 s (2,048 k-points) and 92 s (4,000 k-points) on 16 vCPUs (AMD EPYC).", "r²SCAN single point (10 atoms, 768 k-points, spin-polarised): 27 s on 16 vCPUs (AMD EPYC).", "Together these used 44 vCPU-minutes."]}}